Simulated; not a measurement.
{"formula": "InGaF6", "space_group": "R-3", "property": "Seebeck coefficient against doping and temperature", "of": {"carriers": "holes"}, "method": {"name": "Boltzmann equation at a constant relaxation time, on r²SCAN's bands with spin–orbit coupling", "program": "The DFT code and BoltzTraP2 26.3.1", "known_error": "In our only tests with gaps over 1 eV in r²SCAN, on three oxides and TiCoSb, whose gaps reach 2.2 eV, it fell short of all 14 measured coefficients, typically by a third."}, "notes": ["BoltzTraP2 interpolated the bands from 137 k-points that symmetry leaves distinct, and misses further points near the edges by about 1 meV.", "Each mass is that of one parabolic band with as many holes and the same conductivity or Seebeck coefficient.", "The values without an axis are for grains of all orientations side by side.", "While one sign of carrier conducts, the coefficient depends on how the relaxation time changes with energy, and not on its length. The second set of values has scattering in proportion to the density of states, which in doped crystals missed measurements by more, nearly always falling short, and sometimes had the wrong sign.", "Doping only moves the Fermi level in the static crystal's bands, which is crude at 10²¹ per cm³. Phonon drag and polarons are left out, and whether the crystal can be so doped or so heated isn't calculated.", "The remaining notes are on the crystal's structure and ground state.", "The gap of a halide in r²SCAN is typically 25 to 35% too narrow, by our tests."], "caution": "Some of these results are doubtful; see the notes after them.", "values": {"net_doping_per_cm3": [1e+18, 1e+19, 1e+20, 1e+21], "seebeck_coefficient_microvolt_per_K": {"300 K": [802, 604, 406, 218], "600 K": [887, 689, 491, 294], "900 K": [934, 736, 538, 340]}, "seebeck_coefficient_with_scattering_by_density_of_states_microvolt_per_K": {"300 K": [713, 515, 317, 127], "600 K": [822, 624, 425, 229], "900 K": [884, 686, 487, 290]}, "seebeck_coefficient_by_axis_microvolt_per_K": {"a": {"300 K": [798, 599, 402, 213], "600 K": [884, 686, 488, 291], "900 K": [931, 733, 534, 337]}, "c": {"300 K": [811, 613, 416, 227], "600 K": [893, 695, 497, 299], "900 K": [939, 742, 543, 346]}}, "conductivity_over_relaxation_time_1e18_per_ohm_m_s": {"300 K": [0.0039, 0.039, 0.39, 3.5], "600 K": [0.0018, 0.018, 0.18, 1.7], "900 K": [0.0012, 0.012, 0.12, 1.1]}, "conductivity_over_relaxation_time_by_axis_1e18_per_ohm_m_s": {"a": {"300 K": [0.004, 0.04, 0.39, 3.5], "600 K": [0.0018, 0.018, 0.18, 1.7], "900 K": [0.0011, 0.011, 0.11, 1.1]}, "c": {"300 K": [0.0038, 0.038, 0.37, 3.4], "600 K": [0.0018, 0.018, 0.18, 1.8], "900 K": [0.0012, 0.012, 0.12, 1.2]}}, "fermi_level_below_the_valence_band_top_eV": {"300 K": [-0.18, -0.12, -0.06, 0.0], "600 K": [-0.44, -0.32, -0.2, -0.08], "900 K": [-0.72, -0.54, -0.36, -0.18]}, "conductivity_mass_in_electron_masses": {"300 K": [7.2, 7.2, 7.3, 8.2], "600 K": [16, 16, 16, 17], "900 K": [24, 24, 24, 25]}, "seebeck_mass_in_electron_masses": {"300 K": [11, 11, 11, 11], "600 K": [11, 11, 11, 10], "900 K": [10, 10, 10, 10]}, "highest_power_factor_over_relaxation_time_1e10_W_per_m_K2_s": {"300 K": 16, "600 K": 15, "900 K": 13}, "doping_at_that_power_factor_per_cm3": {"300 K": 1e+21, "600 K": 1e+21, "900 K": 1e+21}, "seebeck_coefficient_at_that_power_factor_microvolt_per_K": {"300 K": 218, "600 K": 294, "900 K": 340}, "gap_of_these_bands_eV": 5.53}, "structure": {"cell": {"a": 5.102, "c": 13.812}, "sites": [["In", "3a", 0, 0, 0], ["Ga", "3b", 0, 0, 0.5], ["F", "18f", 0.0191, 0.3793, 0.246]], "relaxed_in": "r²SCAN", "starting_structure": "a calculated one from the Alexandria database"}, "ground_state": {"method": "r²SCAN", "program": "dft", "energy_above_hull_meV_per_atom": 0, "magnetic_order": "none"}, "notes_on_the_results": {"notes": ["The holes are so heavy that they may hop rather than move in bands, which the calculation assumes.", "The bands have a gap of 5.53 eV, against a gap of 5.53 eV without spin–orbit coupling.", "Within 0.3 eV of their top, the valence bands have maxima at the zone-boundary point k = (0, 0.5, 1) (3 valleys), at Γ (one valley, 0.05 eV lower), at Γ (one valley, 0.08 eV lower), at a point near k = (0.2, 0.43, 0.7) (6 valleys, 0.12 eV lower) and further off at other points. Here k is in the reciprocal axes of the conventional cell. Valleys with a barrier of under 15 meV between them count as one.", "The highest power factor is sought among the dopings of 10¹⁷ to 10²¹ per cm³ that give the coefficient the carriers' own sign, and leave the Fermi level within 0.5 eV of the gap. At 300, 600 and 900 K it is still rising at one of those limits."]}, "run_times": {"this_property": ["r²SCAN+SOC single point with band energies, 3 runs (8 atoms, 98 k-points): from 4 s (bands at 27 k-points) to 7 s (bands at 76 k-points) on 16 vCPUs (AMD EPYC), summing to 18 s.", "BoltzTraP2, band interpolation and Boltzmann transport (8 atoms, 12 bands, 137 irreducible k-points): 10 s on 4 vCPUs (Intel Xeon).", "BoltzTraP2, band interpolation and search for valleys (8 atoms, 12 bands, 137 irreducible k-points): 4 s on 4 vCPUs (Intel Xeon).", "Together these used 5.7 vCPU-minutes."]}}